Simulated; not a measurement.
{"formula": "La4NiSe3", "space_group": "P2/c", "property": "relaxed structure and formation energy", "method": {"name": "r²SCAN+rVV10", "program": "dft"}, "notes": ["A learned potential took the relaxation's first steps, and DFT finished it. No distortion of lower symmetry was looked for, except any that an order of spins or orbitals brings, so the crystal may be unstable against one.", "The hull is built from a list of measured and predicted phases of these elements, in the same method. Most of those were relaxed by a learned potential and then loosely by DFT, which in a few left the potential's cell as it was.", "In our tests the cohesive energies of 22 transition metals missed by 0.4 eV per atom on average, and a compound carries its elements' errors in proportion.", "The states at the Fermi level are averaged over about 0.1 eV.", "A label such as La1 counts that element's sites, in the structure's order.", "Our list of phases has no other structure of this formula, so none was compared."], "values": {"formation_energy_eV_per_atom": -1.725, "energy_above_hull_meV_per_atom": 43, "cohesive_energy_eV_per_atom": 5.47, "band_gap_eV": 0.0, "states_at_fermi_level_per_eV_per_atom": 0.5, "unenhanced_sommerfeld_coefficient_mJ_per_K2_per_mol_of_atoms": 1.17, "density_g_per_cm3": 6.35, "volume_Å3_per_atom": 27.82, "magnetic_order": "none", "dimensions_of_bonding": 3, "is_polar": false, "nearest_neighbours_Å": {"La–Ni": 2.73, "La–Se": 2.99}, "neighbours": {"La1": "2 Ni at 2.73 and 3.01 Å, 4 Se at 3.06 to 3.23 Å and 7 La at 3.88 to 4.27 Å", "La2": "1 Ni at 2.96 Å, 5 Se at 2.99 to 3.11 Å and 4 La at 4.04 to 4.23 Å", "Ni": "6 La (2 at 2.73, 2 at 2.96 and 2 at 3.01 Å) [octahedron, angles 85 to 93°]", "Se1": "6 La (2 at 2.99, 2 at 3.06 and 2 at 3.09 Å)", "Se2": "6 La (2 at 2.99, 2 at 3.11 and 2 at 3.16 Å)", "Se3": "6 La (2 at 3.02, 2 at 3.06 and 2 at 3.23 Å)"}, "lowest_mixture_of_other_formulas": [{"formula": "LaSe", "space_group": "Fm-3m", "share_of_atoms": 0.75, "formation_energy_eV_per_atom": -2.274, "structure_is_from": "the Materials Project"}, {"formula": "LaNi", "space_group": "Cmcm", "share_of_atoms": 0.25, "formation_energy_eV_per_atom": -0.251, "structure_is_from": "the Materials Project"}], "energy_above_that_mixture_meV_per_atom": 43}, "structure": {"cell": {"a": 7.469, "b": 8.646, "c": 7.258, "beta": 108.28}, "sites": [["La", "4g", 0.2255, 0.1186, 0.0173], ["La", "4g", 0.2455, 0.3661, 0.4951], ["Ni", "2e", 0, 0.1266, 0.25], ["Se", "2e", 0, 0.6223, 0.25], ["Se", "2f", 0.5, 0.38, 0.25], ["Se", "2f", 0.5, 0.8738, 0.25]], "relaxed_in": "r²SCAN+rVV10", "before_relaxation": {"source": "a calculated one from the Alexandria database", "space_group": "P2/c", "cell": {"a": 7.509, "b": 8.626, "c": 7.319, "beta": 108.82}, "sites": [["La", "4g", 0.2327, 0.1189, 0.0093], ["La", "4g", 0.2449, 0.368, 0.4948], ["Ni", "2e", 0, 0.1256, 0.25], ["Se", "2e", 0, 0.6239, 0.25], ["Se", "2f", 0.5, 0.3789, 0.25], ["Se", "2f", 0.5, 0.8734, 0.25]]}}, "notes_on_the_results": {"notes": ["Through its 4 Se, La1 shares edges with 5 La, and corners with 10 La (La–Se–La 82 to 178°). Through its 5 Se, La2 shares edges with 8 La, and corners with 9 La (La–Se–La 82 to 176°). That count leaves out Ni.", "The formation energy is relative to double hcp La, ferromagnetic fcc Ni and trigonal Se.", "No lower state came from starting with parallel or opposed spins."], "on_the_method": {"known_error": "On compounds with a large volume per atom in our tests, it missed measured formation enthalpies by 0.06 eV per atom and volumes by 1.7% on average. Its competing phases and elements may have used any of our builds. Put on one zero, their energies agreed within 0.13 meV per atom in nine of ten, but about one magnetic run in fifty ended in another state."}}, "run_times": {"relaxation_and_ground_state": ["The learned potential PET-OMat, first guess at the structure, which DFT may not use (16 atoms): 10 s on 4 vCPUs (AMD EPYC).", "r²SCAN+rVV10 single point, 11 runs (16 atoms): from 9 s (72 k-points, light settings) to 67 s (72 k-points, spin-polarised, light settings) on 16 vCPUs, summing to 6.6 min.", "r²SCAN+rVV10 relaxation (16 atoms, 90 k-points, 6 steps): 23 s on 16 vCPUs (AMD EPYC).", "r²SCAN+rVV10 single point with band energies (16 atoms, 120 k-points, bands at 174 k-points): 28 s on 16 vCPUs (AMD EPYC).", "Together these used 2.0 vCPU-hours."]}}